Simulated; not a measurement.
{"step": "EtCpH* → (EtCp)* + H*", "covered_by": "Si*, 15 in the cell, or 13.0 a nm²", "abbreviations": {"EtCpH": "1-ethylcyclopentadiene, C7H10", "EtCp": "ethylcyclopentadienyl, C7H9"}, "face": "NiSi₂(111)", "about": "Part of a network of reactions for the thermal atomic layer deposition of NiSi2 on itself. The slab was cut from the crystal at rev-vdW-DF2's lattice (a = 5.437 Å), and is 10.9 Å thick, with its lowest 50% of atoms held and Si outermost. In rev-vdW-DF2 it had the lowest surface energy of 18 endings of 9 low-index faces that aren't polar, each in its smallest cell, at chemical potentials midway between those of the film's equilibria with its two neighbouring solids. In rev-vdW-DF2's tests of this slab with Cl, CO and an adatom, a finer k-mesh than the energies' moved an energy of adsorption by up to 0.02 eV (2.5%), a wider cell (where the site was the same) by 0.009 eV (1.1%), and more held layers by 0.01 eV (1.2%), where the percentages are of those energies' mean size.", "method": "Plane-wave PAW DFT in our DFT code. rev-vdW-DF2 made the structures and vibrations, from starts that learned potentials proposed, and r²SCAN+rVV10, optB88-vdW and RPBE are single points on those structures. optB88-vdW is close kin to rev-vdW-DF2, so their agreement shows little. RPBE has no dispersion, so it binds large fragments too weakly, to the slab and to each other. A star marks what is adsorbed. Energies are electronic, with no zero-point energy unless they say so. PET-MAD ran with D3 dispersion. The slab is Ni36Si72, with its lowest 54 atoms held, in a cell of 1.15 nm² by 30 Å, with a dipole correction. Its k-mesh is 2×2 shifted for structures and 3×3 shifted for energies, which are extrapolated from a Gaussian smearing of 0.2 eV. Each energy had a search for lower electronic states. rev-vdW-DF2's also tested for a magnet, and the other methods have spin only where it found one. In a bond or a structure the slab's atoms are marked (s) and the layer's (l), and z is from the slab's highest atom under the layer alone. Atoms count as bonded within 1.22 times the sum of their covalent radii plus 0.1 Å, and hollows of different stacking aren't told apart. Wavenumbers are with the slab held still, so by the reduced mass the stretch of a bond to one of its atoms is too low, by up to about half where that atom is much the lighter. The layer is held still too, so the stretch of a heavy atom's bond to one of its light atoms can be several times too low. The layer serves as the surface. Its atoms stay near their places in the lowest arrangement found in which all touch the slab, and none of the slab's moves by over about 1.8 Å. Each energy is taken against that layer alone. Whatever the equation names is added to the whole layer. Whether such a layer would form, or last at a process's temperature, isn't tested here. Each reactant and product is at its lowest found, in a cell of its own with the whole layer.", "the_layer_alone_in_rev-vdW-DF2": {"copies_by_their_bonds": {"Si to 1 Si": 7, "Si to 1 Ni and 3 Si": 5, "Si to 1 Ni and 2 Si": 3}, "contacts_of_bonding_length_between_copies": {"Si–Si": 20}}, "search": "The learned potential PET-MAD began 18 scans and 40 guesses with the bonds half made, and refined the lowest. DFT tried 2 of its lowest paths, and a lower one may exist. Moves between sites are taken to be faster than the step.", "known_errors": ["Against 15 barriers of small molecules on Ru, Rh, Ir and NiAl, derived from measurements (three are those of functionals that match molecular beams, one of them RPBE), the mean absolute error was 0.41 eV (46% of the mean size) in rev-vdW-DF2, 0.50 (55%) in r²SCAN+rVV10, 0.35 (39%) in optB88-vdW and 0.16 (18%) in RPBE. On average rev-vdW-DF2 put the 7 from the gas 0.56 eV (77%) too low, the 5 splittings on the surface 0.29 eV (31%) too low and the 3 recombinations 0.28 eV (22%) too high. In rev-vdW-DF2, 29 differences between them of over 0.2 eV (0.87 on average) were 58% off, and 86% had the right sign. So rev-vdW-DF2 missed our pass mark (0.2 eV and 25%, with differences under 50% off and 85% right in sign). RPBE met it. Trends between faces are barely tested. No measured case had a halogen, a precursor or a large ligand, or was on Mo or a silicide.", "That check is of clean faces. Among spectators only two values were checked, water's binding among O on Ru and CO's barrier to burning among O on Rh (with 0.44 of a layer, against the measured 0.5), and the mean absolute error was 0.18 eV (20% of the mean size) in rev-vdW-DF2, 0.33 (37%) in r²SCAN+rVV10, 0.18 (21%) in optB88-vdW and 0.27 (30%) in RPBE. These are too few for a pass.", "A lower arrangement may exist. A fragment that is no step's reactant has seldom had such a start.", "Of 161 random states and tops on covered faces, a search twice as long from another seed found one lower by over 0.1 eV for 29 (18%), by 1.12 eV at most, and only a higher one for 25. It found one for 1 of the 2 that had none.", "In 14 random cases with no spin in the narrower cells, VASP's r²SCAN+rVV10 gave the saddles' heights over their two ends within 0.008 eV of this program's on average (1.0% of their mean size), and 0.04 eV at worst."], "outcome": "The top is a saddle that was converged on DFT's forces, with a negative curvature along its mode. DFT relaxations from its two sides gave the structures before and after it. Those could stop at 0.05 eV/Å, so either may be a shelf and no true minimum.", "top_above_the_reactants_eV": {"covered": {"rev-vdW-DF2": 1.44, "r²SCAN+rVV10": 1.53, "optB88-vdW": 1.58, "RPBE": 1.21, "range": "0.37 eV, 26% of their mean size (0.14 eV without RPBE)"}, "clean": {"rev-vdW-DF2": 1.08, "r²SCAN+rVV10": 1.11, "optB88-vdW": 1.08, "RPBE": 0.93}}, "top_above_the_free_molecule_eV": {"covered": {"rev-vdW-DF2": -0.22, "r²SCAN+rVV10": -0.18, "optB88-vdW": -0.4, "RPBE": 1.01, "range": "1.41 eV, 312% of their mean size (0.22 eV without RPBE)", "signs": "differ, but only by RPBE's"}, "clean": {"rev-vdW-DF2": -0.38, "r²SCAN+rVV10": -0.52, "optB88-vdW": -0.43, "RPBE": 0.72}}, "top_above_the_products_eV": {"covered": {"rev-vdW-DF2": 1.15, "r²SCAN+rVV10": 1.4, "optB88-vdW": 1.2, "RPBE": 0.88, "range": "0.52 eV, 45% of their mean size (0.25 eV without RPBE)"}, "clean": {"rev-vdW-DF2": 0.86, "r²SCAN+rVV10": 0.94, "optB88-vdW": 0.93, "RPBE": 0.86}}, "reaction_energy_eV": {"covered": {"rev-vdW-DF2": 0.29, "r²SCAN+rVV10": 0.14, "optB88-vdW": 0.38, "RPBE": 0.34, "range": "0.24 eV, 83% of their mean size (0.24 eV without RPBE)", "signs": "agree"}, "clean": {"rev-vdW-DF2": 0.22, "r²SCAN+rVV10": 0.17, "optB88-vdW": 0.15, "RPBE": 0.07}}, "rise_of_the_top_from_the_clean_face_eV": {"rev-vdW-DF2": 0.16, "r²SCAN+rVV10": 0.34, "optB88-vdW": 0.03, "RPBE": 0.29, "range": "0.31 eV, 151% of their mean size (0.31 eV without RPBE)", "signs": "too near zero to tell"}, "rates": {"about": "By transition-state theory, at kT/h over the highest in free energy of the top and the two sides, with no tunnelling, diffusion or count of equivalent paths. Where two fragments meet, a constant is per site, and is to be multiplied by both coverages. The adsorbate's atoms vibrate harmonically on a rigid slab, with imaginary modes and those under 50 cm⁻¹ raised to that, which understates the entropy of what is loosely bound. They leave out the layer's own vibrations and the entropy of its arrangements.", "°C": [200, 300, 400], "forward": {"rev-vdW-DF2_zero_point_change_to_the_top_eV": -0.2, "rev-vdW-DF2_prefactor_over_the_top_at_300_°C_per_s": "1.2e+14", "log10_rate_constant_per_s": {"rev-vdW-DF2": [0.8, 3.2, 4.9], "r²SCAN+rVV10": [-0.2, 2.4, 4.2], "optB88-vdW": [-0.8, 1.9, 3.8], "RPBE": [3.2, 5.2, 6.6], "range": [4.0, 3.3, 2.8], "range_without_RPBE": [1.6, 1.3, 1.1]}}, "backward": {"rev-vdW-DF2_zero_point_change_to_the_top_eV": -0.08, "rev-vdW-DF2_prefactor_over_the_top_at_300_°C_per_s": "1.1e+14", "log10_rate_constant_per_s": {"rev-vdW-DF2": [2.5, 4.6, 6.1], "r²SCAN+rVV10": [-0.1, 2.5, 4.3], "optB88-vdW": [2.0, 4.2, 5.7], "RPBE": [5.5, 7.0, 8.2], "range": [5.6, 4.5, 3.9], "range_without_RPBE": [2.6, 2.1, 1.8]}}, "from_the_gas": {"about": "Of an ideal gas that is trapped at every collision, and then either leaves or takes this step, on 15 sites a nm².", "collisions_per_site_and_s_at_10_Pa": [8300.0, 7600.0, 7000.0], "log10_chance_per_collision": {"rev-vdW-DF2": [-1.5, -2.0, -2.3], "r²SCAN+rVV10": [-1.9, -2.3, -2.6], "optB88-vdW": [-0.1, -0.5, -1.0], "RPBE": [-14.6, -12.8, -11.5], "range": [14.5, 12.3, 10.5], "range_without_RPBE": [1.8, 1.8, 1.6]}}}, "in_rev-vdW-DF2": {"apart": {"EtCpH*": "C to 1 Si (×2)", "(EtCp)*": "C to 1 Si (×3)", "H*": "H to 1 Si"}, "along_the_path": {"before": {"eV_against_the_top_on_the_structures_mesh": -0.55, "parting_C15–H16_Å": 1.11, "bonded": "C to 1 Si"}, "top": {"eV_against_the_top_on_the_structures_mesh": 0.0, "parting_C15–H16_Å": 1.35, "bonded": "C to 1 Si; H to 1 Si"}, "after": {"eV_against_the_top_on_the_structures_mesh": -0.55, "parting_C15–H16_Å": 2.75, "bonded": "C to 1 Si; H to 1 Si"}}, "at_the_top": {"bonds_to_the_slab_Å": {"C13–Si(l)": [1.94], "H16–Si(s)": [1.79]}, "own_bonds_Å": {"C1–C5": 1.53, "C5–C8": 1.49, "C8–C9": 1.42, "C9–C11": 1.38, "C11–C13": 1.49, "C8–C15": 1.43, "C13–C15": 1.52, "C15–H16": 1.35}, "bader_charge_e": -0.62, "bader_charges_e": {"C1": 0.03, "C5": 0.05, "C8": -0.01, "C9": -0.03, "C11": -0.06, "C13": -0.6, "C15": -0.06}, "work_function_eV": {"the_layer_alone": 4.69, "with_it": 4.13}, "wavenumbers_cm-1": "648i 29 42 68 81 132 156 206 244 284 321 435 535 584 616 702 743 791 876 887 907 930 970 986 997 1020 1046 1057 1077 1152 1161 1234 1250 1253 1299 1365 1371 1389 1423 1447 1452 1473 2823 2891 2911 2940 3002 3017 3018 3107 3126", "structure_Å": "C1 0.00 0.00 5.72; H2 0.17 0.42 6.72; H3 -0.29 -1.05 5.85; H4 -0.85 0.53 5.27; C5 1.24 0.11 4.84; H6 2.07 -0.50 5.27; H7 1.04 -0.37 3.86; C8 1.72 1.49 4.57; C9 1.15 2.71 5.03; H10 0.29 2.78 5.70; C11 1.84 3.79 4.52; H12 1.63 4.84 4.72; C13 2.94 3.30 3.64; H14 3.94 3.54 4.04; C15 2.73 1.80 3.61; H16 2.15 1.47 2.44; H17 3.61 1.15 3.47; Si(l) 2.88 4.28 1.96; Si(s) 1.39 0.96 0.90"}}, "doubts": ["Some of these results are doubtful; see the notes after them."], "notes_on_the_results": {"doubts": ["EtCpH* moves distant atoms of the slab or the layer by up to 0.42 Å, so its energy may include a change of the face itself.", "(EtCp)* moves an atom of the slab or the layer by 1.39 Å, so it doesn't simply lie on the face as that was cut.", "The top moves an atom of the slab or the layer by 1.13 Å, so it doesn't simply lie on the face as that was cut."]}, "run_times": ["a search for a fragment's layers with the learned potential PET-MAD (129 atoms): 3,088 s on 16 vCPUs (AMD EPYC).", "anneals by molecular dynamics, and relaxations with a learned potential, and not DFT (123 atoms): 116 s on one shared H100.", "relaxations with a learned potential, and not DFT (123 atoms): 1 s on one shared H100.", "rev-vdW-DF2 relaxation of a slab in our DFT code, 5 runs (123 atoms): 83 to 151 s each on 16 vCPUs (AMD EPYC, Intel Xeon).", "rev-vdW-DF2 single point on a slab in our DFT code, with a search for lower electronic states, 4 runs (123 to 140 atoms): 48 to 1,152 s each on 16 vCPUs (AMD EPYC, Intel Xeon).", "a search for a fragment's poses with the learned potential PET-MAD (140 atoms): 1,599 s on 16 vCPUs (AMD EPYC).", "a search for a step's saddles with the learned potential PET-MAD (140 atoms): 4,591 s on 16 vCPUs (AMD EPYC).", "rev-vdW-DF2 search for a saddle and its ends in our DFT code, with the learned potential PET-MAD choosing the steps (140 atoms): 1,941 s on 16 vCPUs (Intel Xeon).", "r²SCAN+rVV10 single point on a slab in our DFT code, with a search for lower electronic states, 2 runs (123 to 140 atoms): 547 to 589 s each on 16 vCPUs (Intel Xeon).", "optB88-vdW single point on a slab in our DFT code, with a search for lower electronic states, 2 runs (123 to 140 atoms): 105 to 178 s each on 16 vCPUs (Intel Xeon).", "RPBE single point on a slab in our DFT code, with a search for lower electronic states, 2 runs (123 to 140 atoms): 62 to 96 s each on 16 vCPUs (AMD EPYC, Intel Xeon).", "rev-vdW-DF2 force constants of an adsorbate by finite differences in our DFT code, 3 runs (140 atoms): 703 to 1,033 s each on 16 vCPUs (AMD EPYC, Intel Xeon)."]}